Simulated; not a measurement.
{"title": "Selective deposition: binding and first reactions of H₂ [hydrogen] on bare Ru(0001)", "notation": "A star marks what is bound to the surface.", "series": [{"series": "Selective deposition: H₂ [hydrogen] on each surface", "what_changes": "the surface"}, {"series": "Selective deposition: each co-reactant on bare Ru(0001)", "what_changes": "the co-reactant"}], "method": {"slab": "The slab was cut from the bulk crystal, with 4 atomic layers. The lowest 2 are held at the bulk's places. For this record DFT relaxed all but the 32 held atoms of the slab's 64 (Ru₆₄), in a periodic cell of 10.79 by 10.79 Å at 120° (1.01 nm²) that is 22.5 Å high.", "dft": "Plane-wave PAW DFT in our DFT code, with a cutoff of 510 eV (around which the plane waves fade out), a 3×3 mesh of k-points shifted from Γ by 0.5 and 0.5 of a step, Gaussian smearing of 0.2 eV and a dipole correction. Each gas is one molecule in a box, at the same cutoff. Structures were converged on r²SCAN+rVV10's own forces, to 0.03 eV/Å unless a doubt says otherwise, by our optimiser, in which a learned potential only chooses the next point. Each energy is then a single point with a search for lower electronic states, magnetic ones included. The values in optB88-vdW, rev-vdW-DF2 and RPBE are such single points on r²SCAN+rVV10's structures, and not those methods' own minima or saddles. RPBE has no dispersion term, so can put a state that dispersion binds, as it does a large adsorbed molecule, far too high. VASP 6.6.1 repeated r²SCAN+rVV10's single points, with its own PAW datasets and a cutoff of 600 eV.", "search_for_poses": "Poses of the whole molecule were proposed by the learned potential PET-MAD-S 1.6.0 and another learned potential, from 208 starts and by brief heating. DFT relaxed 6 of the lowest. The bound state is the lowest that stayed whole, of those and of the reactions' own starts, and a lower one may exist.", "search_for_reactions": "The sorts of reaction were chosen by rule, from the molecule's groups and the face's sites. Each was searched with the potential PET-MAD (PET-MAD-S 1.6, learned from r²SCAN without spin), with D3(BJ) added, from many docked starts at a few sites of each kind and from the lowest poses, by climbing from half-made bonds and by driving them. DFT followed the likeliest paths of the likeliest sorts, going by their tops and by how firmly their products are held. A product is its own path's, and a lower one may lie at another site. A saddle has a negative curvature in DFT, and was followed down on both sides. No barrier was searched for between the gas, the bound state and a path's own start. A lower path, or another reaction altogether, may exist.", "warnings": "The optimiser's points go through the program's interface for dynamics, which can warn of a trajectory's energy whenever the search jumps to an unrelated structure. A real change of electronic state at a given structure shows against its single point, and is then listed as a doubt.", "states": "All of these are r²SCAN+rVV10's, unless a key names another method. An atom's number is its place in the cell, and a bonded neighbour is any atom within about 1.3 times the sum of the covalent radii, which at a saddle can be a mere contact. Energies count from the surface before the step, with any arriving gas far away. An imaginary wavenumber is from DFT's curvature along a direction that the optimiser's model gave, so its size is a lower limit. Where a molecule has no bound empty level, its LUMO is a state of its box. A d band's centre is taken from 10 eV below the Fermi level to 5 eV above. The dipole is the whole cell's, and is positive where its positive end is on top. Lists of vibrations hold the other atoms still, and so can give a smaller imaginary one. Positions are those of the molecule and the atoms that hold it, with the vacuum along +z."}, "known_errors": ["This method's transition states missed our check against measurements: r²SCAN+rVV10 put 18 of 19, mostly of small molecules on silicon and metals, lower against the gas than experiments do, and was off by 0.38 eV on average (76% of their mean size, or 3.7 decades in a rate at 250 °C), and rev-vdW-DF2 by 0.30 eV (59%). A second check judged r²SCAN+rVV10's mean errors by pass marks that we fixed beforehand. Its measurements are mostly of small molecules, and its desorptions mostly of weakly bound ones, near 200 K. The 55 free-energy barriers to desorption from metals were 22% off, mostly too high, which passes, but is no better than guessing one value for all (rev-vdW-DF2 was 30% off, mostly too low, and misses). Without Au and Ag r²SCAN+rVV10's error is 32%, which would miss. The 31 on bare oxides and graphite were 18% off, which passes (rev-vdW-DF2 was 29% off, and misses). The 20 prefactors of desorption were 1.5 decades off, mostly too high, which only just passes, but is no better than guessing one value for all. The 16 free-energy barriers to a first reaction on metals were 26% off, mostly too low, which misses (rev-vdW-DF2 was 26% off, mostly too low, and misses). The 14 free-energy barriers to a layer's decomposition on metals were 51% off, mostly too high, which misses, and is no better than guessing one value for all (rev-vdW-DF2 was 50% off, and misses). The worst was four times too high, in a perfect layer that left its fragments no free site, and 3 more layers gave no value. The 10 chances that a precursor reacts at a collision were 4.2 decades off, too high in 8, which misses, and is no better than guessing one value for all (rev-vdW-DF2 was 4.0 decades off, too high in 8, and misses). About half of those references are our estimates from the dose that saturates a face, whereas the calculation is for its best site. The 12 chances that H₂ or CH₄ reacts at a collision with a metal were 1.6 decades off, too high in 12, which passes (rev-vdW-DF2 was 1.0 decades off, too high in 10, and passes). The 43 full layers' densities were 27% off, which misses. On metals the outcome was right for 42 of 43 molecules that react on heating, and 18 of 27 that leave whole, which misses. Another 5 of its slowest cases hadn't ended. No rate was checked for a precursor of Mo, Ru or Hf, on a native oxide, or for any precursor on a layer.", "In r²SCAN+rVV10, 39 bound states moved by 0.02 eV on average (1% of the binding), and by 0.2 eV at most. The tops of 34 fastest reactions moved by 0.11 eV (11% of the barrier): four were lower by 0.1 to 0.5 eV, and three were higher, the worst by 0.8 and 1.2 eV. Once a slower reaction's top fell by 0.5 eV, which made it the fastest. Both searches share their potentials and their rules for sites, so they can miss the same path.", "Outside the rates, energies are electronic ones, extrapolated to no smearing, with no zero-point, thermal or entropy terms and no spin–orbit coupling. They hold for this slab and coverage, and the slab's size wasn't varied for this case.", "The face is one ideal slab, without steps, defects or impurities other than any that its description names, and it carries one such molecule in each cell.", "These are calculated steps on ideal slabs, and no forecast of whether or where a film grows, even where the methods agree. A rule that we built on such steps called 22 of 50 published cases of selective deposition rightly (44%), where always saying “no selectivity” gets 25."], "doubts": ["Some of these results are doubtful; see the notes after them."], "binding": {"value": {"quantity": "adsorption energy, which is negative where it binds. With its sign turned it's the barrier to desorption, if none lies in the way of adsorption", "eV": {"r²SCAN+rVV10": -0.68, "optB88-vdW": -0.43, "rev-vdW-DF2": -0.51, "RPBE": -0.27, "r²SCAN+rVV10 in VASP": -0.68}, "agreement": "The slab's 3 methods with dispersion agree on the sign, and span 0.25 eV, or 37% of r²SCAN+rVV10's value. RPBE, without dispersion, has the same sign as r²SCAN+rVV10."}, "relaxed_poses_above_the_lowest_in_r²SCAN+rVV10_eV": "0.00 (it reacted), 0.00 (it reacted), 0.39, 0.39, 1.02, 1.02. These are the relaxations' own energies, before any search for a lower magnetic state.", "held_by": "2 bonds between its H and the face's Ru", "shortest_distances_Å": {"its H to the face's Ru": 1.7}, "its_most_stretched_bond": "H–H, by 28%", "states": {"the surface alone": {"bonded_neighbours_Å": {"Ru49": "9 Ru at 2.57 to 2.70"}, "bader_charges_e": {"Ru49": -0.06}, "work_function_eV": 5.15, "d_band_centres_from_the_fermi_level_eV": {"Ru49": -1.65}, "dipole_e_Å": 0.02}, "the free molecule": {"bonded_neighbours_Å": {"H65": "H66 0.74", "H66": "H65 0.74"}, "bader_charges_e": {"H65": 0.0, "H66": 0.0}, "homo_lumo_gap_eV": {"r²SCAN+rVV10": 10.91}}, "the bound molecule": {"bonded_neighbours_Å": {"Ru49": "H66 1.70, H65 1.70, 9 Ru at 2.65 to 2.74", "H65": "H66 0.95, Ru49 1.70", "H66": "H65 0.95, Ru49 1.70"}, "bader_charges_e": {"Ru49": -0.01, "H65": -0.04, "H66": -0.04, "sum over the atoms from the gas": -0.07}, "work_function_eV": 4.96, "dipole_e_Å": 0.12}}, "vibrations": {"method": "r²SCAN+rVV10, harmonic, with imaginary wavenumbers written as negative", "moving_atoms": "H2", "zero_point_energy_less_the_reactants_eV": 0.07, "wavenumbers_per_cm": [2161, 1849, 810, 338, 291, 166]}, "positions_Å": "Ru49 1.33 0.79 12.40; H65 1.07 0.37 14.03; H66 1.55 1.19 14.04"}, "reactions": [{"sort": "scission of its H–H bond", "equation": "H₂ → H* + H*", "reacting_bonds": {"where_the_path's_search_began": "with the molecule's H brought to a Ru atom bonded to nine Ru, and its H to a Ru atom bonded to nine Ru", "bonds_to_break": ["H65–H66"], "pairs_that_the_search_drew_together": ["H66–Ru51", "H65–Ru56"]}, "outcome": "One saddle was found on the path.", "values": [{"quantity": "barrier, from the bound molecule to the highest saddle", "eV": {"r²SCAN+rVV10": 0.02, "optB88-vdW": 0.04, "rev-vdW-DF2": 0.03, "RPBE": 0.03, "r²SCAN+rVV10 in VASP": 0.02}, "agreement": "The slab's 3 methods with dispersion span 0.02 eV."}, {"quantity": "energy of the highest saddle, from the reactants apart", "eV": {"r²SCAN+rVV10": -0.66, "optB88-vdW": -0.38, "rev-vdW-DF2": -0.48, "RPBE": -0.24, "r²SCAN+rVV10 in VASP": -0.66}, "agreement": "The slab's 3 methods with dispersion agree on the sign, and span 0.28 eV, or 42% of r²SCAN+rVV10's value. RPBE, without dispersion, has the same sign as r²SCAN+rVV10."}, {"quantity": "reaction energy with all the products on the surface, from the reactants apart", "eV": {"r²SCAN+rVV10": -1.38, "optB88-vdW": -1.04, "rev-vdW-DF2": -1.17, "RPBE": -0.87, "r²SCAN+rVV10 in VASP": -1.38}, "agreement": "The slab's 3 methods with dispersion agree on the sign, and span 0.34 eV, or 25% of r²SCAN+rVV10's value. RPBE, without dispersion, has the same sign as r²SCAN+rVV10."}], "notes": ["Where two minima follow each other on the path, the saddle between them wasn't located. They can differ in conformation or in bonding.", "In the potential, 17 of the 32 paths that were found reached the product with no saddle."], "states": [{"state": "the path's start", "is": "a minimum", "energy_eV": -0.05, "lengths_Å": {"H65–H66": 0.75, "H66–Ru51": 3.44, "H65–Ru56": 3.8}}, {"state": "intermediate 1", "is": "a minimum", "energy_eV": -0.68, "lengths_Å": {"H65–H66": 0.95, "H66–Ru51": 1.7, "H65–Ru56": 2.82}, "bonded_neighbours_Å": {"Ru51": "H65 1.70, H66 1.70, 9 Ru at 2.64 to 2.74", "Ru56": "9 Ru at 2.55 to 2.73", "H65": "H66 0.95, Ru51 1.70", "H66": "H65 0.95, Ru51 1.70"}, "bader_charges_e": {"Ru51": -0.01, "Ru56": -0.04, "H65": -0.04, "H66": -0.04, "sum over the atoms from the gas": -0.07}, "work_function_eV": 4.96, "dipole_e_Å": 0.12, "other_bonds_since_the_reactants": "Ru51–H65 formed"}, {"state": "the saddle", "is": "a saddle", "energy_eV": -0.66, "lengths_Å": {"H65–H66": 1.17, "H66–Ru51": 1.64, "H65–Ru56": 2.9}, "imaginary_wavenumber_per_cm": 720, "bonded_neighbours_Å": {"Ru51": "H65 1.64, H66 1.64, 9 Ru at 2.65 to 2.74", "Ru56": "9 Ru at 2.55 to 2.73", "H65": "Ru51 1.64", "H66": "Ru51 1.64"}, "bader_charges_e": {"Ru51": -0.01, "Ru56": -0.04, "H65": -0.07, "H66": -0.07, "sum over the atoms from the gas": -0.13}, "work_function_eV": 5.02, "dipole_e_Å": 0.09}, {"state": "the path's end", "is": "a minimum", "energy_eV": -1.38, "lengths_Å": {"H65–H66": 3.14, "H66–Ru51": 1.89, "H65–Ru56": 1.9}, "bonded_neighbours_Å": {"Ru51": "H65 1.88, H66 1.89, 9 Ru at 2.61 to 2.72", "Ru56": "H65 1.90, 9 Ru at 2.59 to 2.72", "H65": "Ru51 1.88, Ru56 1.90, Ru52 1.91", "H66": "Ru51 1.89, Ru62 1.89, Ru50 1.90"}, "bader_charges_e": {"Ru51": 0.1, "Ru56": 0.03, "H65": -0.28, "H66": -0.27, "sum over the atoms from the gas": -0.56}, "work_function_eV": 5.16, "dipole_e_Å": 0.01, "other_bonds_since_the_reactants": "Ru50–H66, Ru51–H65, Ru52–H65 and Ru62–H66 formed"}], "vibrations_at_its_top": {"method": "r²SCAN+rVV10, harmonic, with imaginary wavenumbers written as negative", "moving_atoms": "H2", "zero_point_energy_less_the_reactants_eV": 0.01, "wavenumbers_per_cm": [1980, 1897, 302, 207, 129, -720]}, "positions_Å": {"the saddle": "Ru51 -1.34 5.47 12.41; Ru56 0.02 7.81 12.30; H65 -1.52 6.00 13.95; H66 -1.13 4.89 13.93", "the path's end": "Ru50 0.02 3.11 12.33; Ru51 -1.35 5.45 12.34; Ru52 -2.71 7.79 12.32; Ru56 0.01 7.79 12.32; Ru62 -2.72 3.11 12.33; H65 -1.35 7.02 13.40; H66 -1.35 3.88 13.39"}}], "rates": {"about": "Rates are by transition-state theory, from each named method's energies on r²SCAN+rVV10's structures, with a value for each temperature. The spread is the range of the methods' logarithms. rev-vdW-DF2 and optB88-vdW are close kin, so their agreement shows little. Gases are ideal, with their translation, rigid rotation, symmetry number and spin. Calculated vibrations are r²SCAN+rVV10's harmonic ones, of the whole molecule and of the surface's light atoms that it engages. A small imaginary one counts as real, and any under 50 cm⁻¹ is raised to that. Every site is taken to cover 0.2 nm², to match the calculated one, to ignore its neighbours and to trap each molecule that strikes it while it's empty. Desorption follows from that by detailed balance. “At once” marks a constant over kT/h, about 10¹³ s⁻¹, where this theory fails and no spread is given. A reaction's rate is how fast an unreacted site is converted for good, if that were its only reaction. A product can fall back until its by-product leaves, or until a further step uses it up, which is assumed to take a second. Only the time that a site spends unreacted is counted, so a rate can exceed that step's. An H atom that splits off an arriving molecule on a metal is assumed not to return. The rate includes the wait for a molecule, so it can't exceed the collisions, and methods that all reach that limit may still differ on the barrier. Tunnelling, other conformers and a weakly bound molecule's free gliding are left out, so the spread isn't the whole error. These are single steps on an ideal face, and not rates of growth.", "celsius": [150, 250, 350, 450], "gas_pressure_Pa": 10, "log10_collisions_with_a_site_per_second": [5.3, 5.2, 5.2, 5.1], "the_whole_molecule": {"vibrations": "calculated", "entropy_of_adsorption_J_per_mol_K_at_250_C_and_1_bar": -109, "desorption": {"log10_prefactor_per_second_at_250_C": 14.7, "arrhenius_activation_energy_eV_at_250_C": {"r²SCAN+rVV10": 0.64, "rev-vdW-DF2": 0.47, "optB88-vdW": 0.38}, "log10_rate_constant_per_second": {"r²SCAN+rVV10": [7.1, 8.5, 9.5, 10.2], "rev-vdW-DF2": [9.1, 10.2, 10.9, 11.4], "optB88-vdW": [10.1, 11.0, 11.6, 12.0], "spread": [3.0, 2.5, 2.1, 1.8]}}, "log10_share_of_sites_taken_if_it_did_not_react": {"r²SCAN+rVV10": [-1.8, -3.3, -4.3, -5.1], "rev-vdW-DF2": [-3.9, -5.0, -5.7, -6.3], "optB88-vdW": [-4.9, -5.8, -6.4, -6.9], "spread": [3.1, 2.5, 2.1, 1.8]}}, "reactions": [{"equation": "H₂ → H* + H*", "note": "By r²SCAN+rVV10 at 250 °C its H could return within a second, so its rate holds only if that H is carried off.", "vibrations": "calculated", "over_its_transition_state_from_the_bound_molecule": {"log10_rate_constant_per_second": {"r²SCAN+rVV10": ["at once", "at once", "at once", "at once"], "rev-vdW-DF2": ["at once", "at once", "at once", "at once"], "optB88-vdW": ["at once", "at once", "at once", "at once"]}}, "log10_reverse_rate_constant_per_second": {"r²SCAN+rVV10": [5.7, 7.4, 8.6, 9.4], "rev-vdW-DF2": [6.1, 7.7, 8.8, 9.6], "optB88-vdW": [6.4, 8.0, 9.1, 9.9], "spread": [0.7, 0.6, 0.5, 0.5]}, "log10_chance_that_a_colliding_molecule_reacts_before_it_leaves": {"r²SCAN+rVV10": [0.0, 0.0, 0.0, 0.0], "rev-vdW-DF2": [0.0, 0.0, 0.0, 0.0], "optB88-vdW": [0.0, 0.0, 0.0, 0.0], "spread": [0.0, 0.0, 0.0, 0.0]}, "log10_rate_per_site_per_second": {"r²SCAN+rVV10": [5.3, 5.2, 5.2, 5.1], "rev-vdW-DF2": [5.3, 5.2, 5.2, 5.1], "optB88-vdW": [5.3, 5.2, 5.2, 5.1], "spread": [0.0, 0.0, 0.0, 0.0]}}]}, "notes_on_the_results": {"doubts": ["The bound molecule has a bond far longer than in the gas (H–H, by 28%), so it's only loosely called whole."]}, "run_times": ["relaxations with a learned potential, and not DFT, 2 runs (66 atoms): 1 to 15 s each on one shared H100.", "anneals by molecular dynamics, and relaxations with a learned potential, and not DFT, 2 runs (66 atoms): 41 to 52 s each on one shared H100.", "search for poses with the learned potential PET-MAD-S 1.6.0 and D3 (66 atoms): 295 s on 16 vCPUs (Intel Xeon).", "r²SCAN+rVV10 relaxation in our DFT code, with the learned potential PET-MAD choosing the steps, 8 runs (64 to 66 atoms): 73 to 285 s each on 16 vCPUs (AMD EPYC).", "r²SCAN+rVV10 single point in our DFT code, with a search for lower electronic states, 7 runs (64 to 66 atoms): 375 to 432 s each on 16 vCPUs (AMD EPYC).", "r²SCAN+rVV10 relaxation of a molecule in our DFT code, with the learned potential PET-MAD choosing the steps (2 atoms): 15 s on 8 vCPUs (AMD EPYC).", "r²SCAN+rVV10 single point of a molecule in our DFT code, with a search for lower electronic states (2 atoms): 15 s on 8 vCPUs (AMD EPYC).", "search for the step's paths with the learned potential PET-MAD and D3(BJ) (66 atoms): 477 s on 16 vCPUs (AMD EPYC).", "r²SCAN+rVV10 search for saddles and their ends in our DFT code, with the learned potential PET-MAD choosing the steps (66 atoms): 1,690 s on 16 vCPUs (AMD EPYC).", "rev-vdW-DF2 single point of a molecule in our DFT code, with a search for lower electronic states (2 atoms): 9 s on 8 vCPUs (AMD EPYC).", "optB88-vdW single point of a molecule in our DFT code, with a search for lower electronic states (2 atoms): 10 s on 8 vCPUs (AMD EPYC).", "RPBE single point of a molecule in our DFT code, with a search for lower electronic states (2 atoms): 5 s on 8 vCPUs (AMD EPYC).", "rev-vdW-DF2 single point in our DFT code, with a search for lower electronic states, 2 runs (64 to 66 atoms): 174 to 353 s each on 16 vCPUs (AMD EPYC).", "optB88-vdW single point in our DFT code, with a search for lower electronic states, 2 runs (64 to 66 atoms): 180 to 255 s each on 16 vCPUs (AMD EPYC).", "RPBE single point in our DFT code, with a search for lower electronic states, 2 runs (64 to 66 atoms): 187 to 346 s each on 16 vCPUs (AMD EPYC).", "rev-vdW-DF2 single points on 3 structures in our DFT code, with a search for lower electronic states (66 atoms): 533 s on 16 vCPUs (AMD EPYC).", "optB88-vdW single points on 3 structures in our DFT code, with a search for lower electronic states (66 atoms): 574 s on 16 vCPUs (AMD EPYC).", "RPBE single points on 3 structures in our DFT code, with a search for lower electronic states (66 atoms): 513 s on 16 vCPUs (AMD EPYC).", "r²SCAN+rVV10 force constants by finite differences in our DFT code, 3 runs (66 atoms): 335 to 557 s each on 16 vCPUs (AMD EPYC).", "r²SCAN+rVV10 force constants by finite differences in our DFT code (2 atoms): 29 s on 8 vCPUs (AMD EPYC)."]}